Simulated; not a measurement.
{"formula": "Sb2OS2", "space_group": "C2/m", "property": "one free layer's structure and bands, and the energy to peel it off the crystal", "method": {"name": "r²SCAN+rVV10, with HSE06 for the gap that is marked so", "program": "dft", "known_error": "In our tests its exfoliation energies lay within the wide scatter of measurements for three crystals and 35% under the one measurement for a fourth, the gaps of 11 monolayers were on average a fifth narrower than tunnelling spectra give on a substrate (which itself narrows them), and the ionisation energies of three dichalcogenides were within 0.15 eV of the usual values on a substrate, so that with the narrow gaps their affinities came out 0.4 to 0.6 eV too large, while wide-gap BN's ionisation energy was 1.5 eV too small. Those tests were all without HSE06."}, "notes": ["X lies along the layer's a, and Y along its b.", "The layer's other figures leave out spin–orbit coupling.", "The shortest contact between the crystal's layers is S–S.", "The layer was relaxed with about 14 Å of vacuum between its images, keeping its symmetry, and wasn't tested for distortions or unstable vibrations. Its cell is converged to about 0.3% by its stress, with any steps made between relaxations in fixed cells.", "The space group and the ground state are the bulk crystal's, as are the sizes of the errors in the later notes, though their warnings about the method hold for the layer too.", "The remaining notes are on the crystal's structure and ground state.", "The gap in r²SCAN+rVV10 is typically 20 to 30% too narrow, by our tests."], "caution": "Some of these results are doubtful; see the notes after them.", "values": {"exfoliation_energy_meV_per_Å2": 24.4, "exfoliation_energy_meV_per_atom": 100, "layer_band_gap_eV": 2.24, "layer_gap_is_direct": null, "layer_least_direct_gap_eV": 2.24, "layer_least_direct_gap_at": "Y", "layer_band_gap_hse06_eV": 2.74, "layer_band_gap_with_spin_orbit_eV": 2.15, "layer_ionisation_energy_eV": 5.59, "layer_electron_affinity_eV": 3.35, "layer_magnetic_order": "none", "layer_thickness_between_outermost_nuclei_Å": 3.14, "layer_strain_when_freed_percent": {"least": 0.1, "greatest": 0.3}, "layer_spacing_in_the_crystal_Å": 5.37, "shortest_contact_between_layers_Å": 3.53}, "structure": {"free_layer": {"layer_group_in_its_standard_setting": "p2_1/m11", "cell": {"a": 4.049, "b": 10.129, "gamma": 90.0}, "columns": ["element", "x", "y", "height_Å"], "atoms": [["Sb", 0.25, 0.0873, -1.412], ["Sb", 0.25, 0.6186, -0.617], ["Sb", 0.75, 0.3814, 0.617], ["Sb", 0.75, 0.9127, 1.412], ["O", 0.75, 0.5669, -0.141], ["O", 0.25, 0.4331, 0.141], ["S", 0.75, 0.2653, -1.569], ["S", 0.75, 0.8946, -0.995], ["S", 0.25, 0.1053, 0.995], ["S", 0.25, 0.7347, 1.569]], "relaxed_in": "r²SCAN+rVV10"}, "bulk_crystal": {"cell": {"a": 10.997, "b": 4.037, "c": 10.12, "beta": 102.22}, "sites": [["Sb", "4i", 0.1164, 0, 0.3825], ["Sb", "4i", 0.1961, 0, 0.8669], ["O", "4i", 0.258, 0, 0.0702], ["S", "4i", 0.3424, 0, 0.4144], ["S", "4i", 0.4018, 0, 0.7997]], "relaxed_in": "r²SCAN+rVV10", "starting_structure": "a calculated one from the Materials Project"}}, "ground_state": {"method": "r²SCAN+rVV10", "program": "dft", "energy_above_hull_meV_per_atom": 0, "magnetic_order": "none"}, "notes_on_the_results": {"notes": ["The layer's gap comes out indirect, with its valence top at Γ and its conduction bottom at Y, but by under 0.1 eV, too little for the method to settle.", "In HSE06, by the DFT code, at the same positions and without spin–orbit coupling, the layer's gap is 2.74 eV, direct or nearly so. The crystal's gap in HSE06 is 1.91 eV.", "In the DFT code's r²SCAN+rVV10, the layer's gap is 2.15 eV with spin–orbit coupling and 2.24 eV without."]}, "run_times": {"this_property": ["r²SCAN+rVV10 single point, 11 runs (10 atoms): from 10 s (8 k-points, cell with vacuum) to 19 s (90 k-points) on 4 vCPUs (AMD EPYC), summing to 2.5 min.", "r²SCAN+rVV10 relaxation in a fixed cell, 4 runs (10 atoms, 18 k-points, cell with vacuum): from 8 s (5 steps) to 11 s (8 steps) on 16 vCPUs (AMD EPYC), summing to 38 s.", "r²SCAN+rVV10 single point with band energies, 5 runs (10 atoms, cell with vacuum): from 10 s (16 k-points, bands at 35 k-points) to 16 s (18 k-points, bands at 53 k-points) on 16 vCPUs (AMD EPYC), summing to 64 s.", "r²SCAN+rVV10 single point with band energies (10 atoms, 16 k-points, bands at 15 k-points, cell with vacuum): 18 s on 4 vCPUs (AMD EPYC).", "HSE06 single point with band energies (10 atoms, 18 k-points, bands at 4 k-points, cell with vacuum): 20 s on 32 vCPUs (AMD EPYC).", "HSE06 single point with band energies (10 atoms, 80 k-points, bands at 5 k-points): 37 s on 16 vCPUs (AMD EPYC).", "r²SCAN+rVV10+SOC single point with band energies (10 atoms, 8 k-points, bands at 12 k-points, cell with vacuum): 17 s on 16 vCPUs (AMD EPYC).", "Together these used 64 vCPU-minutes."]}}